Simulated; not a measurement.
{"formula": "AgC4NH3I", "space_group": "P-1", "property": "effective masses", "method": {"name": "r²SCAN+rVV10 without spin–orbit coupling or phonons, as the bare bands' conductivity masses, averaged over each edge's carriers at 300 K", "program": "The DFT code and BoltzTraP2 26.3.1"}, "notes": ["A carrier's mass is the harmonic mean over directions.", "The distance to the next band is the least at one k-point, among the states within 0.1 eV of the edge.", "Spin–orbit coupling on its heavy atoms can change the masses markedly.", "Coordinates of k are in the reciprocal axes of the conventional cell.", "The remaining notes are on the crystal's structure and ground state.", "r²SCAN+rVV10 puts Cu's and Ag's filled d levels too high, so such a compound's gap is typically 0.6 to 1.1 eV too narrow, and can close.", "With spin–orbit coupling a gap in r²SCAN+rVV10 is usually too narrow, so it needn't be nearer the real one than the gap without."], "caution": "Some of these results are doubtful; see the notes after them.", "values": {"electron_mass_mₑ": 4.5, "electron_masses_by_direction_mₑ": {"at 8° from the normal to the bc plane": 2.5, "at 17° from [011]": 4.2, "at 7° from [01−1]": 35}, "electron_mass_within_layers_mₑ": 4.7, "electron_density_of_states_mass_mₑ": 5.3, "effective_density_of_conduction_states_at_300_K_per_cm3": 3e+20, "conduction_bottom_at": "zone-boundary point k = (0.5, 0, 0)", "distance_to_the_next_conduction_band_eV": 1.37, "hole_mass_mₑ": 1.9, "hole_masses_by_direction_mₑ": {"at 4° from a": 0.9, "at 8° from b": 2.4, "normal to the ab plane": 29}, "hole_mass_within_layers_mₑ": 1.6, "hole_density_of_states_mass_mₑ": 2.8, "effective_density_of_valence_states_at_300_K_per_cm3": 1.2e+20, "valence_top_at": "zone-boundary point k = (0, 0, 0.5)", "distance_to_the_next_valence_band_eV": 0.19}, "structure": {"cell": {"a": 4.575, "b": 7.51, "c": 9.353, "alpha": 65.8, "beta": 75.42, "gamma": 78.36}, "sites": [["Ag", "2i", 0.2134, 0.333, 0.0481], ["C", "2i", 0.0077, 0.9244, 0.5763], ["C", "2i", 0.2577, 0.7776, 0.5905], ["C", "2i", 0.4413, 0.9403, 0.3106], ["C", "2i", 0.4732, 0.7851, 0.4571], ["N", "2i", 0.2117, 0.0808, 0.2935], ["H", "2i", 0.2758, 0.6625, 0.7065], ["H", "2i", 0.3308, 0.3245, 0.5376], ["H", "2i", 0.3869, 0.0498, 0.7956], ["I", "2i", 0.185, 0.6751, 0.134]], "relaxed_in": "r²SCAN+rVV10", "starting_structure": "a calculated one from the Open Quantum Materials Database"}, "ground_state": {"method": "r²SCAN+rVV10", "program": "dft", "energy_above_hull_meV_per_atom": 202, "magnetic_order": "none"}, "notes_on_the_results": {"on_the_method": {"known_error": "We have no test on bands as narrow as its electrons', whose masses depend strongly on the functional, and whose real carriers often hop as small polarons, while in our tests the holes' masses of nine semiconductors were 13% off HSE06's."}}, "run_times": {"this_property": ["r²SCAN+rVV10 single point with band energies, 5 runs (20 atoms, 36 k-points): from 11 s (bands at 122 k-points) to 18 s (bands at 320 k-points) on 16 vCPUs (AMD EPYC), summing to 75 s.", "BoltzTraP2, band interpolation and Boltzmann transport (20 atoms, 4 bands, 653 irreducible k-points): 13 s on 4 vCPUs (AMD EPYC).", "Together these used 21 vCPU-minutes."]}}